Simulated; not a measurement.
{"formula": "Y2Ir4AlGe3", "space_group": "P-4m2", "property": "electric field gradients and quadrupole couplings", "method": {"name": "r²SCAN", "program": "dft", "known_error": "These runs use's own PAW data, which differ from the ground state's."}, "notes": ["The gradients are for atoms at rest. Vzz is the tensor's principal value of largest size. A coupling is the size of eQVzz/h, for the isotope's tabulated quadrupole moment Q (Stone, IAEA, INDC(NDS)-0833, 2021). A site's number counts its element's sites in the structure's order.", "Spin–orbit coupling is left out, which can move the gradients at and beside Ir. In our tests it moved some heavy elements' by next to nothing, and Bi's in Bi₂Se₃ by over half."], "caution": "Some of these results are doubtful; see the notes after them.", "values": {"sites": {"Y": {"Vzz_1e21_V_per_m2": 3.01, "asymmetry": 0.45}, "Ir1": {"Vzz_1e21_V_per_m2": 11.9, "asymmetry": 0.0, "Vzz_axis": "along c", "isotope": "191Ir", "quadrupole_coupling_size_MHz": 234, "highest_NQR_line_MHz": 117}, "Ir2": {"Vzz_1e21_V_per_m2": 10.8, "asymmetry": 0.0, "Vzz_axis": "along c", "isotope": "191Ir", "quadrupole_coupling_size_MHz": 214, "highest_NQR_line_MHz": 107}, "Ir3": {"Vzz_1e21_V_per_m2": 11.2, "asymmetry": 0.2, "Vzz_axis": "at right angles to c", "isotope": "191Ir", "quadrupole_coupling_size_MHz": 221, "highest_NQR_line_MHz": 111}, "Al": {"Vzz_1e21_V_per_m2": -1.1, "asymmetry": 0.0, "isotope": "27Al", "quadrupole_coupling_size_MHz": 3.89, "highest_NQR_line_MHz": 1.17}, "Ge1": {"Vzz_1e21_V_per_m2": -1.48, "asymmetry": 0.0, "isotope": "73Ge", "quadrupole_coupling_size_MHz": 7.02, "highest_NQR_line_MHz": 1.17}, "Ge2": {"Vzz_1e21_V_per_m2": -5.7, "asymmetry": 0.05, "isotope": "73Ge", "quadrupole_coupling_size_MHz": 27.0, "highest_NQR_line_MHz": 4.5}}}, "structure": {"cell": {"a": 4.137, "c": 10.329}, "sites": [["Y", "2g", 0, 0.5, 0.2474], ["Ir", "1a", 0, 0, 0], ["Ir", "1b", 0.5, 0.5, 0], ["Ir", "2g", 0, 0.5, 0.6352], ["Al", "1c", 0.5, 0.5, 0.5], ["Ge", "1d", 0, 0, 0.5], ["Ge", "2g", 0, 0.5, 0.8688]], "relaxed_in": "r²SCAN", "starting_structure": "a calculated one from the Alexandria database"}, "ground_state": {"method": "r²SCAN", "program": "dft", "energy_above_hull_meV_per_atom": 64, "magnetic_order": "none"}, "notes_on_the_results": {"notes": ["By Löwdin's projections in the DFT code, Ir1's d orbitals hold 8.11 electrons, and dxy + dx²−y² − (dxz + dyz)/2 − dz² is −0.18, with z along the axis of Vzz; Ir2's d orbitals hold 8.10 electrons, and dxy + dx²−y² − (dxz + dyz)/2 − dz² is −0.15, with z along the axis of Vzz; Ir3's d orbitals hold 8.23 electrons, and dxy + dx²−y² − (dxz + dyz)/2 − dz² is −0.08, with z along the axis of Vzz. These counts move charge from anions to cations, so they compare only between sites with like neighbours, and to about 0.03 electron. A positive imbalance makes Vzz more positive, but uneven p orbitals, which aren't counted, often outweigh it.", "The gradient at Ir1, Ir2 and Ir3 is less sure than the known error says.", "At Y, Al, Ge1 and Ge2, a coarser mesh of k-points may change the gradient by up to a quarter, or by 0.04 × 10²¹ V/m² where it is small."]}, "run_times": {"this_property": ["r²SCAN single point with electric field gradients (10 atoms, 2,250 k-points): 56 s on 4 vCPUs (AMD EPYC).", "r²SCAN single point with electric field gradients on a coarser k-mesh as a check (10 atoms, 1,024 k-points): 2.2 min on 4 vCPUs (Intel Xeon).", "r²SCAN single point (10 atoms, 486 k-points): 42 s on 4 vCPUs (AMD EPYC).", "Together these used 15 vCPU-minutes."]}}